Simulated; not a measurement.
{"formula": "Rh4Cu5", "space_group": "I4/mmm", "property": "plasma frequency and Fermi velocity", "method": {"name": "r²SCAN", "program": "The DFT code and BoltzTraP2 26.3.1", "known_error": "In our tests on 28 metals, its plasma frequencies missed the measured ones by 13% in the median and were mostly too high, most of all in the magnets Fe and FeSn, at 1.7 and 2.6 times the measured."}, "notes": ["BoltzTraP2 interpolated the bands from 2948 irreducible k-points. The sums over the Fermi surface are at 300 K, without spin–orbit coupling. The plasma frequency is Drude's, unscreened. All electrons are taken to have one mean free path λ, which isn't calculated. Correlations that make electrons heavier are left out.", "These are the figures of the magnetic order that is given, and can change much with that order."], "caution": "The crystal's structure or ground state is in some doubt; see the notes after the results.", "values": {"plasma_frequency_eV": 4.33, "rms_fermi_velocity_1e5_m_per_s": 2.85, "resistivity_times_mean_free_path_1e-16_ohm_m2": 8.7, "lowest_plasma_frequency_eV": 4.32, "highest_plasma_frequency_eV": 4.34, "resistivity_times_mean_free_path_along_best_axis_1e-16_ohm_m2": 8.11, "resistivity_times_mean_free_path_along_worst_axis_1e-16_ohm_m2": 9.04, "spin_polarisation_of_current_percent": 12}, "structure": {"cell": {"a": 7.751, "c": 3.779}, "sites": [["Rh", "8i", 0.331, 0, 0], ["Cu", "2a", 0, 0, 0], ["Cu", "8h", 0.3363, 0.3363, 0]], "relaxed_in": "r²SCAN", "starting_structure": "a calculated one from the Alexandria database"}, "ground_state": {"method": "r²SCAN", "program": "dft", "energy_above_hull_meV_per_atom": 68, "magnetic_order": "ferromagnetic", "kind_of_order_is_decided_in_this_method": false}, "notes_on_the_results": {"notes": ["The plasma frequency is 4.34 eV in the ab plane and 4.32 along c, with a root mean square of 4.33.", "The resistivity times λ is 9.04 × 10⁻¹⁶ Ω m² in the ab plane and 8.11 along c, with a harmonic mean of 8.70.", "The mean plasma frequency is 3.25 eV for the majority spin and 2.87 eV for the minority spin, which add in squares. In these sums the two spins have 0.65 and 0.46 states per eV and atom, with root-mean-square velocities of 2.79 and 2.92 × 10⁵ m/s. With one relaxation time, the current's spin polarisation is 12%, in favour of the majority spin.", "The remaining notes are on the crystal's structure and ground state.", "The magnetic order is undecided, since the lowest states are too close to rank with confidence. DFT often gives a metal weak moments that the real one lacks, so this one's may not be real."]}, "run_times": {"this_property": ["r²SCAN single point with band energies, 18 runs (9 atoms, 1,029 k-points, spin-polarised): from 24 s (bands at 422 k-points) to 68 s (bands at 421 k-points) on 16 vCPUs (Intel Xeon), summing to 11 min.", "BoltzTraP2, band interpolation and Boltzmann transport, 5 runs (9 atoms, 20 bands): from 10 s (78 irreducible k-points) to 86 s (2,948 irreducible k-points) on 4 vCPUs (AMD EPYC), summing to 2.5 min.", "Together these used 3.2 vCPU-hours."]}}